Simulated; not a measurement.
{"material": "amorphous SiO₂/largely crystalline HfO₂ with an oxide layer of 75% Ca and 25% Zr", "family": "dipole layers between amorphous silica and largely crystalline hafnia", "design": {"dopant": "Ca", "codopant": "Zr", "share": 25}, "added_cations_1e14_per_cm2": {"Ca": 5.44, "Zr": 1.81}, "method": "Learned potentials made this structure. NEP89 quenched the two films, and PET-MAD relaxed them, and then, with every mass set to 25 u, melted the middle of the stack at 5000 K, held it at 3200 K for 4.5 ps, cooled it to 1400 K in 9 ps and then to 100 K, and relaxed it. r²SCAN at 500 eV (PAW, Γ point, dipole correction) then relaxed it for up to 12 steps, towards 0.12 eV/Å. Atoms tagged 0 stayed where the potentials put them, and those tagged 2 moved as one body. The undoped stacks' and crystalline oxides' values were calculated beforehand in the DFT code, with the same PAW files. A threshold shift is the vacuum step of a blank, which is the same stack with a layer of HfO₂, less this stack's.", "check_against_measurements": "This method missed its check: for six elements, differences between mean shifts were 0.32 V off, where 0.25 was allowed and predicting no change gives 0.44. That supports a large change's direction, and not its size. The other quantities are unchecked. No measured shift was compared for Ca. No measured shift was compared for Zr.", "limits": "There is no silicon channel, gate metal or fixed charge, and the layer was put at the interface by hand. The potentials have no explicit long-range electrostatics. PET-MAD's energies favour large dipoles more than r²SCAN's do, so it probably exaggerates differences between layers. The slab's free faces can set its gap. The melt's height is fixed by an assumed volume for each oxide, which the added thickness mostly repeats.", "note": "This is one small glass. Its step scatters from glass to glass by 0.6 to 1.2 V, depending on the layer, so only the mean of many is a prediction. A state's shares are as the DFT code divides it among the atoms, and another division would give other shares.", "zero_of_the_shifts": "The blank only adds HfO₂ to HfO₂, which should shift nothing, yet its vacuum step lies 0.26 ± 0.05 V from that of the stack with no layer, for an unknown cause. So the zero of these shifts is unsure by about that much, and those from the blank were mostly more negative than the measured ones.", "threshold_shift_of_all_cells_V": {"mean": -0.646, "standard_error": 0.07, "cells": 127, "mean_from_the_stack_with_no_layer": -0.382}, "r2SCAN": {"vacuum_step_hafnia_less_silica_eV": -0.722, "slab_gap_eV": 4.322, "highest_filled_state_shares": {"O": 0.95, "Si": 0.0, "Hf": 0.03, "Ca": 0.01, "Zr": 0.0}, "lowest_empty_state_shares": {"O": 0.47, "Si": 0.01, "Hf": 0.46, "Ca": 0.04, "Zr": 0.01}, "threshold_shift_V": -0.822, "largest_force_left_eV_per_angstrom": 0.113, "dopants": {"Ca": {"effective_coordination_number": 4.31, "oxygen_bond_angstrom": 2.304, "share_of_its_oxygens_on_Si": 0.54, "share_of_its_oxygens_on_Hf": 0.58}, "Zr": {"effective_coordination_number": 4.65, "oxygen_bond_angstrom": 2.045, "share_of_its_oxygens_on_Si": 0.67, "share_of_its_oxygens_on_Hf": 0.22}}, "Si_O_Si_bridges": 41, "oxygens_on_one_Si": 14, "O_O_bonds": 0}, "structure_from_the_learned_potentials": {"cell_angstrom": [10.5, 10.5, 29.0], "elements": "O Si Si Si O O O Si O O O O O O O Si O O Si Si O O Si O O Si O O Si O Si O Si O Si O O O Si O O O O O Si Si O O O Si O O O O Si O O Si O O O O O Si O Si O Si Si Si O O O O O Hf O Hf O O Hf Hf Hf Hf Hf O O O Hf O O O O Hf O Hf O O O O O O O O O O O O O Hf O Hf Hf O Hf Hf O O O O Hf Hf O O O Hf O O Hf O Hf Hf Hf O O O Hf O O O O Hf O O Ca O O O Ca O Ca Ca O O O Ca Zr O Ca Zr O O", "tags": "111010100110101011000100100011101000011111101111011010101000010100111010111121111111212121222221221212221222122122211111211122211122221122122121111111111111111111", "positions_angstrom": [[9.934, 5.126, 14.533], [7.582, 9.343, 10.373], [1.111, 7.506, 12.27], [6.634, 8.382, 7.518], [6.038, 3.631, 17.927], [3.826, 2.789, 8.833], [7.298, 0.208, 11.062], [9.465, 2.589, 8.286], [0.504, 2.255, 7.822], [7.994, 6.164, 13.097], [0.779, 7.452, 10.687], [0.215, 10.23, 7.78], [7.213, 8.171, 11.549], [9.564, 5.928, 6.099], [4.75, 9.706, 12.172], [0.152, 10.073, 6.144], [10.186, 4.186, 12.094], [6.196, 3.19, 11.053], [8.408, 1.641, 5.849], [4.251, 2.934, 7.294], [5.741, 6.997, 7.52], [10.34, 8.312, 12.887], [5.97, 5.375, 7.441], [7.142, 5.053, 6.377], [4.085, 4.631, 10.614], [5.689, 0.572, 6.111], [8.088, 7.968, 6.975], [10.138, 7.206, 8.409], [0.194, 3.146, 10.989], [1.32, 6.014, 12.859], [5.801, 4.536, 10.386], [8.391, 1.663, 7.484], [3.159, 3.381, 10.164], [6.766, 9.087, 8.96], [2.854, 0.858, 6.157], [1.548, 0.157, 5.485], [4.211, 0.313, 5.441], [1.456, 0.566, 9.964], [9.856, 7.545, 9.937], [0.586, 10.149, 14.551], [6.234, 5.848, 11.229], [7.621, 5.596, 15.637], [1.556, 3.691, 10.195], [4.683, 4.481, 6.994], [7.607, 6.589, 11.593], [9.808, 9.251, 14.116], [2.323, 0.113, 12.62], [9.595, 2.602, 9.929], [3.076, 2.492, 6.232], [4.928, 1.972, 14.993], [8.831, 6.416, 10.551], [6.43, 4.784, 8.877], [9.157, 8.996, 10.074], [9.149, 4.119, 7.89], [3.435, 9.382, 12.981], [2.651, 0.53, 7.767], [3.82, 9.211, 14.544], [9.586, 7.378, 6.876], [9.504, 0.503, 5.451], [8.792, 3.213, 5.45], [6.974, 1.133, 5.261], [3.296, 2.078, 11.185], [6.045, 9.573, 6.606], [2.006, 1.076, 11.378], [5.433, 1.809, 7.148], [8.686, 4.574, 6.396], [0.747, 1.92, 11.952], [8.304, 5.062, 14.268], [0.537, 4.71, 13.418], [1.196, 0.878, 8.401], [5.233, 3.56, 15.177], [10.424, 8.464, 5.978], [8.52, 2.594, 19.987], [1.816, 1.198, 16.356], [1.425, 2.636, 20.135], [3.718, 7.552, 15.839], [10.178, 1.341, 21.924], [3.216, 4.346, 19.715], [5.021, 8.422, 19.936], [4.795, 5.492, 19.909], [4.87, 1.926, 18.402], [8.816, 1.27, 18.517], [10.007, 8.785, 19.465], [6.899, 9.282, 19.665], [6.678, 5.12, 23.313], [8.103, 1.326, 16.582], [4.929, 9.072, 23.677], [0.164, 0.051, 18.405], [4.929, 7.704, 22.207], [1.372, 5.144, 19.278], [3.174, 3.87, 21.727], [6.678, 6.588, 21.918], [10.181, 3.869, 21.73], [10.177, 5.118, 23.316], [3.176, 1.34, 21.922], [8.036, 7.448, 16.7], [4.925, 3.823, 23.677], [1.43, 9.069, 23.679], [8.337, 7.844, 20.138], [10.177, 6.588, 21.922], [6.691, 6.211, 17.903], [1.43, 3.822, 23.689], [1.427, 1.011, 23.739], [8.428, 1.015, 23.738], [3.177, 8.654, 17.527], [8.424, 6.267, 23.736], [6.685, 3.867, 21.73], [4.929, 1.013, 23.731], [4.799, 2.815, 20.158], [4.928, 2.454, 22.206], [6.685, 9.117, 21.724], [1.608, 1.674, 18.298], [1.427, 7.703, 22.204], [1.427, 6.265, 23.737], [8.428, 7.706, 22.205], [10.163, 4.026, 19.678], [6.319, 0.556, 18.74], [8.628, 5.183, 19.473], [9.359, 8.296, 15.346], [1.436, 8.23, 19.989], [10.178, 10.366, 23.31], [3.215, 9.085, 19.45], [8.632, 10.375, 19.932], [3.119, 3.093, 18.09], [3.18, 6.589, 21.922], [6.68, 10.369, 23.309], [10.18, 9.118, 21.723], [3.237, 0.541, 19.008], [6.634, 4.832, 19.465], [10.104, 7.602, 17.817], [1.427, 2.456, 22.213], [8.43, 2.458, 22.211], [3.177, 10.365, 23.309], [8.433, 3.823, 23.688], [7.776, 9.052, 17.855], [3.847, 5.862, 17.134], [3.177, 5.118, 23.314], [6.682, 1.34, 21.919], [7.827, 3.562, 13.967], [4.93, 6.265, 23.74], [8.431, 9.072, 23.68], [5.582, 5.164, 16.413], [3.177, 9.117, 21.722], [10.298, 2.722, 18.068], [6.392, 10.251, 16.513], [4.768, 6.162, 14.75], [3.633, 1.946, 14.039], [8.544, 10.253, 13.824], [0.993, 9.188, 16.524], [1.866, 7.27, 15.551], [3.869, 4.556, 13.505], [5.596, 1.286, 11.811], [2.585, 8.11, 12.467], [4.766, 1.3, 16.454], [1.723, 3.759, 13.955], [1.214, 5.974, 17.18], [1.526, 1.551, 14.472], [6.176, 1.127, 14.29], [6.463, 9.081, 13.527], [8.328, 1.716, 14.632], [6.472, 8.209, 15.702], [10.178, 2.215, 14.606]]}, "structure_after_r2SCAN": {"cell_angstrom": [10.5, 10.5, 29.0], "elements": "O Si Si Si O O O Si O O O O O O O Si O O Si Si O O Si O O Si O O Si O Si O Si O Si O O O Si O O O O O Si Si O O O Si O O O O Si O O Si O O O O O Si O Si O Si Si Si O O O O O Hf O Hf O O Hf Hf Hf Hf Hf O O O Hf O O O O Hf O Hf O O O O O O O O O O O O O Hf O Hf Hf O Hf Hf O O O O Hf Hf O O O Hf O O Hf O Hf Hf Hf O O O Hf O O O O Hf O O Ca O O O Ca O Ca Ca O O O Ca Zr O Ca Zr O O", "tags": "111010100110101011000100100011101000011111101111011010101000010100111010111121111111212121222221221212221222122122211111211122211122221122122121111111111111111111", "positions_angstrom": [[9.842, 5.417, 14.461], [7.591, 9.511, 10.31], [1.085, 7.769, 12.292], [6.634, 8.382, 7.518], [6.008, 4.033, 17.913], [3.826, 2.789, 8.833], [7.284, 0.438, 10.849], [9.465, 2.589, 8.286], [0.504, 2.255, 7.822], [7.823, 6.405, 13.082], [0.752, 7.661, 10.707], [0.215, 10.23, 7.78], [7.232, 8.411, 11.544], [9.564, 5.928, 6.099], [4.76, 9.904, 12.26], [0.152, 10.073, 6.144], [10.187, 4.4, 12.009], [6.184, 3.458, 11.242], [8.408, 1.641, 5.849], [4.251, 2.934, 7.294], [5.741, 6.997, 7.52], [10.347, 8.613, 12.92], [5.97, 5.375, 7.441], [7.142, 5.053, 6.377], [4.072, 4.76, 10.496], [5.689, 0.572, 6.111], [8.088, 7.968, 6.975], [10.138, 7.206, 8.409], [0.193, 3.304, 10.952], [1.261, 6.272, 12.886], [5.784, 4.701, 10.397], [8.391, 1.663, 7.484], [3.16, 3.481, 10.121], [6.766, 9.087, 8.96], [2.854, 0.858, 6.157], [1.548, 0.157, 5.485], [4.211, 0.313, 5.441], [1.447, 0.66, 9.984], [9.848, 7.679, 9.914], [0.488, 10.479, 14.614], [6.174, 6.122, 11.078], [7.557, 5.961, 15.638], [1.558, 3.808, 10.138], [4.683, 4.481, 6.994], [7.543, 6.812, 11.549], [9.751, 9.537, 14.145], [2.29, 0.306, 12.649], [9.603, 2.673, 9.928], [3.076, 2.492, 6.232], [4.842, 2.346, 15.003], [8.808, 6.588, 10.57], [6.43, 4.784, 8.877], [9.158, 9.138, 9.985], [9.149, 4.119, 7.89], [3.41, 9.611, 13.034], [2.651, 0.53, 7.767], [3.72, 9.516, 14.608], [9.586, 7.378, 6.876], [9.504, 0.503, 5.451], [8.792, 3.213, 5.45], [6.974, 1.133, 5.261], [3.287, 2.214, 11.181], [6.045, 9.573, 6.606], [1.987, 1.231, 11.385], [5.433, 1.809, 7.148], [8.686, 4.574, 6.396], [0.749, 2.111, 11.948], [8.205, 5.361, 14.285], [0.452, 4.95, 13.372], [1.196, 0.878, 8.401], [5.117, 3.944, 15.162], [10.424, 8.464, 5.978], [8.388, 3.229, 19.996], [1.696, 1.684, 16.384], [1.361, 3.231, 20.164], [3.636, 7.923, 15.971], [10.122, 2.005, 21.969], [3.18, 4.926, 19.698], [4.95, 8.966, 20.034], [4.803, 6.0, 19.898], [4.776, 2.417, 18.428], [8.747, 1.876, 18.522], [9.965, 9.386, 19.526], [6.813, 9.832, 19.705], [6.622, 5.784, 23.357], [8.086, 1.672, 16.594], [4.874, 9.736, 23.722], [0.108, 0.637, 18.453], [4.874, 8.368, 22.251], [1.305, 5.716, 19.267], [3.118, 4.533, 21.771], [6.622, 7.251, 21.963], [10.126, 4.533, 21.774], [10.122, 5.782, 23.36], [3.12, 2.004, 21.966], [7.903, 7.842, 16.77], [4.87, 4.486, 23.722], [1.375, 9.732, 23.723], [8.301, 8.46, 20.2], [10.121, 7.252, 21.967], [6.618, 6.576, 17.884], [1.374, 4.485, 23.734], [1.372, 1.675, 23.784], [8.372, 1.678, 23.783], [3.187, 9.146, 17.602], [8.369, 6.93, 23.781], [6.629, 4.531, 21.774], [4.873, 1.676, 23.776], [4.775, 3.398, 20.167], [4.873, 3.117, 22.25], [6.63, 9.78, 21.768], [1.527, 2.238, 18.329], [1.372, 8.367, 22.248], [1.371, 6.929, 23.781], [8.373, 8.369, 22.249], [10.107, 4.628, 19.721], [6.219, 1.066, 18.768], [8.575, 5.768, 19.447], [9.238, 8.567, 15.333], [1.388, 8.831, 20.049], [10.122, 11.029, 23.354], [3.166, 9.641, 19.511], [8.553, 10.955, 19.874], [3.052, 3.616, 18.109], [3.124, 7.253, 21.967], [6.625, 11.032, 23.353], [10.124, 9.781, 21.767], [3.139, 1.083, 19.044], [6.597, 5.212, 19.505], [10.026, 8.208, 17.883], [1.372, 3.12, 22.258], [8.374, 3.121, 22.256], [3.122, 11.028, 23.353], [8.378, 4.487, 23.732], [7.512, 9.415, 17.893], [3.795, 6.244, 17.214], [3.121, 5.781, 23.358], [6.626, 2.003, 21.963], [7.728, 3.856, 14.036], [4.874, 6.929, 23.784], [8.376, 9.735, 23.724], [5.518, 5.537, 16.427], [3.122, 9.78, 21.766], [10.228, 3.322, 18.092], [6.25, 10.657, 16.54], [4.658, 6.557, 14.795], [3.548, 2.249, 14.055], [8.476, 10.524, 13.8], [0.97, 9.689, 16.624], [1.772, 7.711, 15.687], [3.758, 4.934, 13.559], [5.637, 1.457, 11.801], [2.584, 8.326, 12.485], [4.668, 1.74, 16.496], [1.648, 4.037, 13.942], [0.925, 6.414, 17.16], [1.461, 1.875, 14.469], [6.104, 1.481, 14.349], [6.456, 9.179, 13.581], [8.274, 2.001, 14.626], [6.366, 8.573, 15.741], [10.101, 2.553, 14.502]]}, "run_times": ["melt and quench of 2 cells with the learned potential PET-MAD, 64 runs (162 atoms): 1,955 to 5,903 s each on 4 vCPUs (AMD EPYC, Intel Xeon).", "r²SCAN relaxation, 127 runs (162 atoms): 81 to 926 s each on 16 vCPUs (AMD EPYC, Intel Xeon).", "HSE06 single point, 4 runs (162 atoms): 489 to 983 s each on 16 vCPUs (AMD EPYC, Intel Xeon)."]}